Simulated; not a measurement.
{"formula": "Zr2TiPd4Sb4", "space_group": "I-42m", "property": "Bader charges", "method": {"name": "r²SCAN, with Bader's analysis of the density", "program": "our DFT code", "known_error": "In our tests on over 100 crystals, our DFT code's and VASP's mean charges of an element differed by 0.01 e in the median, and by about 0.3 e at most, in perchlorates, where our DFT code's match a calculation with all the electrons."}, "notes": ["A Bader charge is not an oxidation state: in a salt it's usually smaller, and in an alloy it also counts how the atoms share the space.", "Our own script averages the atoms' charges, and gives any maximum of the density on a bond between two like atoms of a non-metal or metalloid to those atoms.", "The values leave out spin–orbit coupling."], "caution": "The crystal's structure or ground state is in some doubt; see the notes after the results.", "values": {"mean_charges_e": {"Zr": 1.68, "Ti": 1.51, "Pd": -1.0, "Sb": -0.22}, "mean_basin_volumes_Å3": {"Zr": 14.9, "Ti": 11.5, "Pd": 22.5, "Sb": 28.5}}, "structure": {"cell": {"a": 6.287, "c": 12.426}, "sites": [["Zr", "4d", 0, 0.5, 0.25], ["Ti", "2a", 0, 0, 0], ["Pd", "8i", 0.2336, 0.2336, 0.1255], ["Sb", "4c", 0, 0.5, 0], ["Sb", "4e", 0, 0, 0.2634]], "relaxed_in": "r²SCAN", "starting_structure": "a calculated one from the Open Quantum Materials Database"}, "ground_state": {"method": "r²SCAN", "program": "our DFT code", "energy_above_hull_meV_per_atom": 6, "magnetic_order": "none"}, "notes_on_the_results": {"notes": ["The remaining notes are on the crystal's structure and ground state.", "Without spin–orbit coupling, a narrow gap in r²SCAN of a compound of Sb, Te, Hg or Tl can be too wide as well as too narrow."]}, "run_times": {"this_property": ["Our DFT code, r²SCAN single point with Bader charges (11 atoms, 147 k-points): 34 s on 4 vCPUs (AMD EPYC)."]}}